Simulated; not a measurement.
{"series": "on β-Si₃N₄(0001) with 6.0 NH₂ and 6.0 NH per nm²: first AlL₃ binds at N–H and loses L as HL; and in this step NH₃ replaces the grafted group's L with NH₂, releasing HL", "what_changes": "the ligand L", "about": "These values are gathered from the members' own records, and the series may have further members that aren't given here. A pair of members is compared in the methods that have both. The methods disagree on it if two put it in opposite orders, each by more than any stated margin, and it's otherwise too close to tell if one is within that margin. Signs are counted likewise. A percentage is null where the mean size is within the margin. Agreement between methods doesn't show that they're right.", "quantities": [{"quantity": "the barrier from the lowest earlier minimum on the surface to the saddle, in eV"}, {"quantity": "the largest rise on the whole way from the reactants to the products, any desorption included, in eV"}, {"quantity": "the saddle's energy from the gas, in eV"}, {"quantity": "the adsorption energy, in eV", "methods_and_checks": ["Plane-wave PAW DFT on slabs in the DFT code, with no zero-point terms. A learned potential proposed the structures, r²SCAN+rVV10 converged them, and any other method is a single point on those. This sort of step missed our check against measurements. Against 4 measured apparent activation energies, of silanes with silica's OH and of water with Al–CH₃, with zero-point terms added, r²SCAN+rVV10 was off by 0.27 eV on average (31% of their mean size), and too low in 2. On the same structures the error was 0.26 eV (30%) in HSE06-D3(BJ), 0.28 eV (33%) in rev-vdW-DF2, 0.48 eV (56%) in RPBE. Of 5 differences over 0.3 eV between those cases, r²SCAN+rVV10 had the right sign in 3, and was off by 0.45 eV (55%) on average. One reference was measured in supercritical CO₂, and one is our slope through two measured rates. No barrier of a metal precursor, or on a nitride, was checked. As a rough test of energies, one molecule's ligand exchanges in r²SCAN+rVV10 released this share of a whole cycle's measured heat, which includes the film's condensation: 72% for Al₂O₃. RPBE has no dispersion term, so can put a state that dispersion binds, as it does a large adsorbed molecule, far too high. The methods' agreement is therefore also counted without it."], "members": [{"member": "Cl", "note": "Its own record lists a doubt. Its barrier is out of a deeper well, in which a bond has already changed.", "r²SCAN+rVV10": -0.44, "HSE06-D3(BJ)": -0.43, "rev-vdW-DF2": -0.41, "RPBE": -0.16, "ωB97M-V": -0.43}, {"member": "Et", "note": "Its own record lists a doubt.", "r²SCAN+rVV10": -0.35, "HSE06-D3(BJ)": -0.34, "rev-vdW-DF2": -0.31, "RPBE": 0.0, "ωB97M-V": -0.34}, {"member": "Me", "note": "In its adsorbed state a bond of the surface's own has already changed.", "r²SCAN+rVV10": -0.41, "HSE06-D3(BJ)": -0.42, "rev-vdW-DF2": -0.37, "RPBE": -0.05, "ωB97M-V": -0.38}], "agreement": {"margin": 0.03, "all methods but RPBE": {"on_each_member's_sign": {"agree": 3, "disagree": 0}, "on_each_pair's_order": {"agree": 2, "disagree": 0, "too_close_to_tell": 1}}, "all methods": {"on_each_member's_sign": {"agree": 2, "disagree": 0, "too_close_to_tell": 1}, "on_each_pair's_order": {"agree": 2, "disagree": 0, "too_close_to_tell": 1}}, "HSE06-D3(BJ) against r²SCAN+rVV10": {"on_each_member's_sign": {"agree": 3, "disagree": 0}, "on_each_pair's_order": {"agree": 2, "disagree": 0, "too_close_to_tell": 1}, "mean_difference": 0.00333, "mean_absolute_difference_as_percent_of_the_mean_size": 2.5, "mean_absolute_difference_in_changes_between_members_as_percent_of_their_mean_size": 22.2}, "rev-vdW-DF2 against r²SCAN+rVV10": {"on_each_member's_sign": {"agree": 3, "disagree": 0}, "on_each_pair's_order": {"agree": 2, "disagree": 0, "too_close_to_tell": 1}, "mean_difference": 0.0367, "mean_absolute_difference_as_percent_of_the_mean_size": 9.2, "mean_absolute_difference_in_changes_between_members_as_percent_of_their_mean_size": 11.1}, "ωB97M-V against r²SCAN+rVV10": {"on_each_member's_sign": {"agree": 3, "disagree": 0}, "on_each_pair's_order": {"agree": 2, "disagree": 0, "too_close_to_tell": 1}, "mean_difference": 0.0167, "mean_absolute_difference_as_percent_of_the_mean_size": 4.2, "mean_absolute_difference_in_changes_between_members_as_percent_of_their_mean_size": 22.2}, "RPBE against r²SCAN+rVV10": {"on_each_member's_sign": {"agree": 2, "disagree": 0, "too_close_to_tell": 1}, "on_each_pair's_order": {"agree": 2, "disagree": 0, "too_close_to_tell": 1}, "mean_difference": 0.33, "mean_absolute_difference_as_percent_of_the_mean_size": 82.5, "mean_absolute_difference_in_changes_between_members_as_percent_of_their_mean_size": 88.9}}}, {"quantity": "the reaction energy, in eV", "methods_and_checks": ["Plane-wave PAW DFT on slabs in the DFT code, with no zero-point terms. A learned potential proposed the structures, r²SCAN+rVV10 converged them, and any other method is a single point on those. This sort of step missed our check against measurements. Against 4 measured apparent activation energies, of silanes with silica's OH and of water with Al–CH₃, with zero-point terms added, r²SCAN+rVV10 was off by 0.27 eV on average (31% of their mean size), and too low in 2. On the same structures the error was 0.26 eV (30%) in HSE06-D3(BJ), 0.28 eV (33%) in rev-vdW-DF2, 0.48 eV (56%) in RPBE. Of 5 differences over 0.3 eV between those cases, r²SCAN+rVV10 had the right sign in 3, and was off by 0.45 eV (55%) on average. One reference was measured in supercritical CO₂, and one is our slope through two measured rates. No barrier of a metal precursor, or on a nitride, was checked. As a rough test of energies, one molecule's ligand exchanges in r²SCAN+rVV10 released this share of a whole cycle's measured heat, which includes the film's condensation: 72% for Al₂O₃. RPBE has no dispersion term, so can put a state that dispersion binds, as it does a large adsorbed molecule, far too high. The methods' agreement is therefore also counted without it."], "members": [{"member": "Cl", "note": "Its own record lists a doubt. Its barrier is out of a deeper well, in which a bond has already changed.", "r²SCAN+rVV10": 0.93, "HSE06-D3(BJ)": 0.97, "rev-vdW-DF2": 0.88, "RPBE": 0.9, "ωB97M-V": 0.94}, {"member": "Et", "note": "Its own record lists a doubt.", "r²SCAN+rVV10": -1.25, "HSE06-D3(BJ)": -1.18, "rev-vdW-DF2": -1.21, "RPBE": -1.44, "ωB97M-V": -1.17}, {"member": "Me", "r²SCAN+rVV10": -1.29, "HSE06-D3(BJ)": -1.21, "rev-vdW-DF2": -1.23, "RPBE": -1.21, "ωB97M-V": -1.21}], "agreement": {"margin": 0.03, "all methods but RPBE": {"on_each_member's_sign": {"agree": 3, "disagree": 0}, "on_each_pair's_order": {"agree": 2, "disagree": 0, "too_close_to_tell": 1}}, "all methods": {"on_each_member's_sign": {"agree": 3, "disagree": 0}, "on_each_pair's_order": {"agree": 2, "disagree": 1}}, "HSE06-D3(BJ) against r²SCAN+rVV10": {"on_each_member's_sign": {"agree": 3, "disagree": 0}, "on_each_pair's_order": {"agree": 2, "disagree": 0, "too_close_to_tell": 1}, "mean_difference": 0.0633, "mean_absolute_difference_as_percent_of_the_mean_size": 5.5, "mean_absolute_difference_in_changes_between_members_as_percent_of_their_mean_size": 1.8}, "rev-vdW-DF2 against r²SCAN+rVV10": {"on_each_member's_sign": {"agree": 3, "disagree": 0}, "on_each_pair's_order": {"agree": 2, "disagree": 0, "too_close_to_tell": 1}, "mean_difference": 0.0167, "mean_absolute_difference_as_percent_of_the_mean_size": 4.3, "mean_absolute_difference_in_changes_between_members_as_percent_of_their_mean_size": 5.0}, "ωB97M-V against r²SCAN+rVV10": {"on_each_member's_sign": {"agree": 3, "disagree": 0}, "on_each_pair's_order": {"agree": 3, "disagree": 0}, "mean_difference": 0.0567, "mean_absolute_difference_as_percent_of_the_mean_size": 4.9, "mean_absolute_difference_in_changes_between_members_as_percent_of_their_mean_size": 3.2}, "RPBE against r²SCAN+rVV10": {"on_each_member's_sign": {"agree": 3, "disagree": 0}, "on_each_pair's_order": {"agree": 2, "disagree": 1}, "mean_difference": -0.0467, "mean_absolute_difference_as_percent_of_the_mean_size": 8.6, "mean_absolute_difference_in_changes_between_members_as_percent_of_their_mean_size": 12.2}}}]}